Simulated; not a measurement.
{"formula": "PuGa4", "space_group": "Imma", "property": "relaxed structure and formation energy", "method": {"name": "r²SCAN", "program": "dft", "known_error": "On compounds of Pa to Cm in our tests, with or without rVV10, it missed over 50 measured formation enthalpies by 0.07 to 0.08 eV per atom and 147 volumes by 2.2% on average."}, "notes": ["A learned potential took the relaxation's first steps, and DFT finished it. No distortion of lower symmetry was looked for, except any that an order of spins or orbitals brings, so the crystal may be unstable against one.", "The values with spin–orbit coupling rest on a further run, with no atom moved and the spins started along c. All the others leave it out. With Pa to Cm we haven't tested the coupling's effect on the formation energy, which can differ much between functionals.", "The hull is built from a list of measured and predicted phases of these elements, in the same method. Most of those were relaxed by a learned potential and then loosely by DFT, which in a few left the potential's cell as it was.", "In our tests the cohesive energies of Th to Cm missed by up to 1 eV per atom.", "The density takes Pu's mass number as 244.", "The states at the Fermi level are averaged over about 0.1 eV.", "A label such as Ga1 counts that element's sites, in the structure's order.", "Our list of phases has no other structure of this formula, so none was compared.", "A partly filled 5f shell has several states in r²SCAN, and a calculation can end in one that is up to 0.1 eV per atom above the lowest, with another gap and another ranking of the magnetic orders. In our tests, r²SCAN's volumes for metals with moments on plutonium ran from 6% too small to 10% too large.", "The moments on plutonium are the spins alone, without the orbital moment, which opposes the spin and is usually as large or larger. The real moments on plutonium, and their order, may be quite different, and in many such metals they vanish. With five 5f electrons plutonium's real moment is about 1 μB at most, and with six it is zero, so a larger spin here doesn't mean a larger real moment.", "Plutonium has no stable isotope, so this crystal is radioactive.", "DFT can miss strong correlation in the 5f bands of plutonium, so the real states at the Fermi level may be quite different.", "r²SCAN can give a metal moments that are too large, or that the real one lacks, and can choose the wrong order."], "caution": "Some of these results are doubtful; see the notes after them.", "values": {"formation_energy_eV_per_atom": -0.382, "energy_above_hull_meV_per_atom": 19, "cohesive_energy_eV_per_atom": 3.3, "band_gap_eV": 0.0, "states_at_fermi_level_per_eV_per_atom": 0.47, "unenhanced_sommerfeld_coefficient_mJ_per_K2_per_mol_of_atoms": 1.11, "density_g_per_cm3": 9.21, "volume_Å3_per_atom": 18.86, "magnetic_order": "antiferromagnetic", "kind_of_order_is_decided_in_this_method": true, "net_moment_μB_per_formula_unit": 0.0, "formation_energy_with_spin_orbit_eV_per_atom": -0.376, "band_gap_with_spin_orbit_eV": 0.0, "states_at_fermi_level_with_spin_orbit_per_eV_per_atom": 0.6, "dimensions_of_bonding": 3, "is_polar": false, "nearest_neighbours_Å": {"Ga–Ga": 2.6, "Pu–Ga": 3.03}, "neighbours": {"Pu": "13 Ga at 3.03 to 3.17 Å", "Ga1": "8 Ga (2 at 2.71, 4 at 3.07 and 2 at 3.17 Å, the nearest two 180° apart) and 4 Pu at 3.12 Å [cuboctahedron]", "Ga2": "10 Ga (4 at 2.85, 2 at 2.97 and 4 at 3.07 Å) and 3 Pu (1 at 3.03 and 2 at 3.17 Å)", "Ga3": "7 Ga at 2.60 to 2.97 Å and 3 Pu (2 at 3.06 and 1 at 3.13 Å)"}, "lowest_mixture_of_other_formulas": [{"formula": "Pu3Ga11", "space_group": "Immm", "share_of_atoms": 0.933, "formation_energy_eV_per_atom": -0.43, "structure_is_from": "Alexandria"}, {"formula": "Ga", "share_of_atoms": 0.067}], "energy_above_that_mixture_meV_per_atom": 19}, "structure": {"cell": {"a": 4.369, "b": 6.338, "c": 13.625}, "sites": [["Pu", "4e", 0, 0.25, 0.3848], ["Ga", "4a", 0, 0, 0], ["Ga", "4e", 0, 0.25, 0.6071], ["Ga", "8h", 0, 0.0382, 0.8017]], "relaxed_in": "r²SCAN", "before_relaxation": {"source": "a measured one from the Crystallography Open Database", "space_group": "Imma", "cell": {"a": 4.38, "b": 6.29, "c": 13.673}, "sites": [["Pu", "4e", 0, 0.25, 0.386], ["Ga", "4a", 0, 0, 0], ["Ga", "4e", 0, 0.25, 0.606], ["Ga", "8h", 0, 0.028, 0.8]]}}, "measured": ["Measured at an unlisted temperature: a = 4.380 Å, b = 6.290 Å and c = 13.673 Å (Ellinger and Zachariasen, Acta Crystallographica 19, 281, 1965; COD 2310188). The relaxed volume is 0.2% larger. In the measured cell, the relaxed fractional coordinates put every atom within 0.07 Å of its measured place."], "notes_on_the_results": {"notes": ["The formation energy is relative to distorted δ-Pu (not its usual form, antiferromagnetic in r²SCAN, unlike the real metal) and α-Ga.", "The relaxed crystal is itself among the listed phases, one from the Materials Project, and the Materials Project or the COD lists a sample in its space group.", "In its magnetic order, a distortion strains the crystal by up to 0.2%, which is averaged out in the structure that is given."]}, "run_times": {"relaxation_and_ground_state": ["r²SCAN single point, 3 runs (10 atoms, spin-polarised): from 32 s (48 k-points) to 1.7 min (243 k-points, light settings) on 4 vCPUs (AMD EPYC), summing to 3.9 min.", "r²SCAN single point, 17 runs (spin-polarised): from 26 s (10 atoms, 300 k-points, light settings) to 4.6 min (20 atoms, 150 k-points, light settings) on 16 vCPUs (AMD EPYC), summing to 28 min.", "r²SCAN relaxation, 5 runs (spin-polarised): from 74 s (10 atoms, 192 k-points, 6 steps) to 8.2 min (20 atoms, 108 k-points, 7 steps) on 16 vCPUs (AMD EPYC), summing to 21 min.", "r²SCAN single point with band energies (20 atoms, 288 k-points, bands at 196 k-points, spin-polarised): 2.9 min on 16 vCPUs (AMD EPYC).", "r²SCAN single point with density of states (20 atoms, 54 k-points, 432-point k-mesh for the density of states, spin-polarised): 49 s on 16 vCPUs (AMD EPYC).", "r²SCAN+SOC single point with density of states (20 atoms, 54 k-points, 432-point k-mesh for the density of states): 18 min on 16 vCPUs (AMD EPYC).", "Together these used 19 vCPU-hours."]}}